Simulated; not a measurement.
{"formula": "Ca2Y3Se6", "space_group": "C2/m", "property": "electric field gradients and quadrupole couplings", "method": {"name": "r²SCAN+rVV10", "program": "dft", "known_error": "In our tests on 74 crystals, 83 quadrupole couplings of various elements lay typically 10% from the measured ones, and within 25% four times in five, though small ones can be far off."}, "notes": ["The gradients are for atoms at rest. Vzz is the tensor's principal value of largest size. A coupling is the size of eQVzz/h, for the isotope's tabulated quadrupole moment Q (Stone, IAEA, INDC(NDS)-0833, 2021). A site's number counts its element's sites in the structure's order."], "caution": "Some of these results are doubtful; see the notes after them.", "structure": {"cell": {"a": 7.057, "b": 12.215, "c": 7.166, "beta": 109.07}, "sites": [["Ca", "4g", 0, 0.1672, 0], ["Y", "2c", 0, 0, 0.5], ["Y", "4h", 0, 0.3348, 0.5], ["Se", "4i", 0.2516, 0, 0.2558], ["Se", "8j", 0.2466, 0.1671, 0.7422]], "relaxed_in": "r²SCAN+rVV10", "starting_structure": "a calculated one from the Alexandria database"}, "values": {"sites": {"Ca": {"Vzz_1e21_V_per_m2": -0.15, "asymmetry": 0.25, "Vzz_axis": "at 49° to its shortest bond (to Se)", "isotope": "43Ca", "quadrupole_coupling_size_MHz": 0.149, "highest_NQR_line_MHz": 0.032}, "Y1": {"Vzz_1e21_V_per_m2": -2.33, "asymmetry": 0.06}, "Y2": {"Vzz_1e21_V_per_m2": 1.23, "asymmetry": 0.09}, "Se1": {"Vzz_1e21_V_per_m2": -1.89, "asymmetry": 0.4}, "Se2": {"Vzz_1e21_V_per_m2": -1.98, "asymmetry": 0.23}}}, "ground_state": {"method": "r²SCAN+rVV10", "program": "dft", "energy_above_hull_meV_per_atom": 3, "magnetic_order": "none"}, "notes_on_the_results": {"notes": ["At Y1, Y2, Se1 and Se2, a coarser mesh of k-points may change the gradient by up to a quarter, or by 0.04 × 10²¹ V/m² where it is small."]}, "run_times": {"this_property": ["r²SCAN+rVV10 single point with electric field gradients, 2 runs (11 atoms): 16 s (288 k-points) and 25 s (9×9×9 k-mesh) on 16 vCPUs (AMD EPYC)."]}}